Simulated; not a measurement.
{"formula": "KGdFeO3", "space_group": "Cmcm", "property": "relaxed structure and formation energy", "method": {"name": "r²SCAN+U (U = 2.5 eV on Fe)", "program": "dft", "known_error": "On oxides and halides with a U in our tests, it missed measured formation enthalpies by 0.03 eV per atom and volumes by 1% on average. Its competing phases and elements may have used any of our builds. Put on one zero, their energies agreed within 0.13 meV per atom in nine of ten, but about one magnetic run in fifty ended in another state."}, "notes": ["A learned potential took the relaxation's first steps, and DFT finished it. No distortion of lower symmetry was looked for, except any that an order of spins or orbitals brings, so the crystal may be unstable against one.", "The hull is built from a list of measured and predicted phases of these elements, in the same method. Most of those were relaxed by a learned potential and then loosely by DFT, which in a few left the potential's cell as it was.", "The energies of the metals with a U, and of O₂, F₂ and Cl₂, each have a shift that is fitted to measured formation enthalpies.", "A label such as O1 counts that element's sites, in the structure's order.", "The formation energy is relative to bcc K, ferromagnetic hcp Gd, Fe's fitted energy and O₂'s fitted energy.", "Our list of phases has no other structure of this formula, so none was compared.", "In our tests on oxides, the gap in r²SCAN with a U missed measured ones by 0.5 eV on average, and was about as often too wide as too narrow.", "r²SCAN+U can choose the wrong magnetic order, or give one to a crystal that really has none."], "caution": "Some of these results are doubtful; see the notes after them.", "values": {"formation_energy_eV_per_atom": -2.358, "energy_above_hull_meV_per_atom": 166, "band_gap_eV": 1.87, "gap_is_direct": true, "least_direct_gap_eV": 1.87, "density_g_per_cm3": 4.81, "volume_Å3_per_atom": 17.26, "magnetic_order": "ferrimagnetic", "kind_of_order_is_decided_in_this_method": false, "net_moment_μB_per_formula_unit": 3.0, "dimensions_of_bonding": 3, "is_polar": false, "nearest_neighbours_Å": {"Fe–O": 1.89, "Gd–O": 2.32, "K–O": 2.85}, "neighbours": {"K": "8 O (2 at 2.85, 2 at 2.96 and 4 at 3.51 Å) and 3 Fe (2 at 3.31 and 1 at 3.44 Å) [1 more O at 4.02 Å]", "Gd": "6 O (2 at 2.32 and 4 at 2.33 Å) [GdO₆ octahedron, angles 78 to 102°]", "Fe": "4 O (2 at 1.89 and 2 at 2.19 Å, the nearest two 156° apart) [FeO₄, with angles of 97, 111 and 156°]", "O1": "2 Fe at 2.19 Å, 2 Gd at 2.32 Å and 2 K at 2.85 Å", "O2": "1 Fe at 1.89 Å, 2 Gd at 2.33 Å and 3 K (1 at 2.96 and 2 at 3.51 Å)"}, "shortest_distances_of_other_pairs_Å": {"Gd–Fe": 3.09, "K–K": 3.61, "Gd–Gd": 3.61, "Fe–Fe": 3.61, "K–Gd": 3.82}, "lowest_mixture_of_other_formulas": [{"formula": "KFeO2", "space_group": "Pbca", "share_of_atoms": 0.444, "formation_energy_eV_per_atom": -1.802, "structure_is_from": "the Materials Project"}, {"formula": "Gd2O3", "space_group": "Ia-3", "share_of_atoms": 0.278, "formation_energy_eV_per_atom": -3.81, "structure_is_from": "the Materials Project"}, {"formula": "KGdO2", "space_group": "R-3m", "share_of_atoms": 0.222, "formation_energy_eV_per_atom": -2.991, "structure_is_from": "the Materials Project"}, {"formula": "Fe", "share_of_atoms": 0.056}], "energy_above_that_mixture_meV_per_atom": 166}, "structure": {"cell": {"a": 3.612, "b": 12.443, "c": 9.215}, "sites": [["K", "4c", 0, 0.3032, 0.25], ["Gd", "4a", 0, 0, 0], ["Fe", "4c", 0, 0.5798, 0.25], ["O", "4c", 0, 0.9798, 0.25], ["O", "8f", 0, 0.3881, 0.5496]], "relaxed_in": "r²SCAN+U (U = 2.5 eV on Fe)", "before_relaxation": {"source": "a calculated one from the Open Quantum Materials Database", "space_group": "Cmcm", "cell": {"a": 3.578, "b": 12.016, "c": 9.198}, "sites": [["K", "4c", 0, 0.2985, 0.25], ["Gd", "4a", 0, 0, 0], ["Fe", "4c", 0, 0.5793, 0.25], ["O", "4c", 0, 0.9774, 0.25], ["O", "8f", 0, 0.383, 0.5489]]}}, "notes_on_the_results": {"notes": ["Through its 6 O, Gd shares edges with 2 Gd and 4 Fe, and corners with 2 Gd (Gd–O–Gd 168°). Through its 4 O, Fe shares edges with 4 Gd, and corners with 2 Fe (Fe–O–Fe 111°). That count leaves out K.", "The lowest calculated mixture of competing phases rests on the fitted energy of Fe, with which that metal's compounds are usually off by 0.1 eV for each of its atoms, and seldom by over 0.3. Alloys and other metal-rich compounds of Fe are left out in r²SCAN+U, and one of them might lower the mixture.", "The magnetic order is undecided, since the lowest states are too close to rank with confidence.", "The gap depends on the order: in r²SCAN+U and on the same k-points, another state, with opposed spins and no net moment, has a gap that is 0.22 eV wider.", "Occupations of the d shells' natural orbitals, out of 1 for each spin, with U = 2.5 eV on Fe: Fe, majority 0.99 × 4, 0.95 and minority 0.97, 0.19, 0.09 × 2, 0.05.", "The electrons with a U may settle in several states, and this is the lowest that a search found in this cell.", "The band gap is direct, at Γ. Both edges of the gap belong to the majority spin."]}, "run_times": {"relaxation_and_ground_state": ["The learned potential PET-OMat, first guess at the structure, which DFT may not use (12 atoms): 7 s on 4 vCPUs (Intel Xeon).", "r²SCAN+U single point (12 atoms, 40 k-points, spin-polarised): 43 s on 4 vCPUs (Intel Xeon).", "r²SCAN+U search for the lowest filling of the orbitals, 2 runs (12 atoms, 12 k-points, spin-polarised, light settings): 18 to 63 s each on 4 vCPUs (Intel Xeon).", "r²SCAN+U single point, 18 runs (spin-polarised): from 6 s (12 atoms, 48 k-points, light settings) to 66 s (12 atoms, 180 k-points) on 4 vCPUs, summing to 7.2 min.", "r²SCAN+U single point (24 atoms, 96 k-points, spin-polarised): 24 s on 16 vCPUs (Intel Xeon).", "r²SCAN+U relaxation (12 atoms, 40 k-points, spin-polarised, 6 steps): 53 s on 4 vCPUs (Intel Xeon).", "r²SCAN+U relaxation, 2 runs (spin-polarised, 6 steps): 55 s (24 atoms, 96 k-points) and 62 s (12 atoms, 192 k-points) on 16 vCPUs.", "r²SCAN+U single point with band energies, 2 runs (12 atoms, 192 k-points, spin-polarised): 10 s (bands at 4 k-points) and 11 s (bands at 82 k-points) on 16 vCPUs (AMD EPYC).", "Together these used 84 vCPU-minutes."]}}